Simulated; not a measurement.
{"formula": "BaCuCrS3", "space_group": "P2_1/m", "property": "effective masses", "method": {"name": "r²SCAN without spin–orbit coupling or phonons, as the bare bands' conductivity masses, averaged over each edge's carriers at 300 K", "program": "The DFT code and BoltzTraP2 26.3.1", "known_error": "We have no test on magnets, whose masses depend strongly on the functional."}, "notes": ["A carrier's mass is the harmonic mean over directions.", "The distance to the next band is the least at one k-point, among the states within 0.1 eV of the edge.", "The moments are held in their order, which a real crystal may have lost at 300 K. Another order, even of nearly the same energy, can halve or double a heavy mass.", "Values are capped at 50 mₑ. A heavier mass is only rough, and the interpolation's noise can make it far too light.", "The remaining notes are on the crystal's structure and ground state.", "r²SCAN can choose the wrong magnetic order, or give one to a crystal that really has none."], "caution": "Some of these results are doubtful; see the notes after them.", "structure": {"cell": {"a": 7.805, "b": 3.808, "c": 8.749, "beta": 108.74}, "sites": [["Ba", "2e", 0.2183, 0.25, 0.2595], ["Cu", "2e", 0.0811, 0.25, 0.5933], ["Cr", "2e", 0.6715, 0.25, 0.1483], ["S", "2e", 0.1255, 0.25, 0.8657], ["S", "2e", 0.5331, 0.25, 0.8601], ["S", "2e", 0.7617, 0.25, 0.4454]], "relaxed_in": "r²SCAN", "starting_structure": "a calculated one from the Alexandria database"}, "values": {"electron_mass_mₑ": 1.7, "electron_masses_by_direction_mₑ": {"along b": 0.83, "at 19° from the normal to the bc plane": 2.9, "at 19° from c": 3.8}, "electron_density_of_states_mass_mₑ": 1.6, "effective_density_of_conduction_states_at_300_K_per_cm3": 5.3e+19, "distance_to_the_next_conduction_band_of_its_spin_eV": 0.01, "hole_mass_mₑ": 1.2, "hole_masses_by_direction_mₑ": {"along b": 0.44, "at 10° from the normal to the bc plane": 6.4, "at 10° from c": "over 50"}, "hole_density_of_states_mass_mₑ": 3.1, "effective_density_of_valence_states_at_300_K_per_cm3": 1.4e+20, "distance_to_the_next_valence_band_of_its_spin_eV": 0.0}, "ground_state": {"method": "r²SCAN", "program": "dft", "energy_above_hull_meV_per_atom": 9, "magnetic_order": "antiferromagnetic"}, "notes_on_the_results": {"notes": ["Holes: 0.44 mₑ along b, 6.39 at 10° from the normal to the bc plane and 54 at 10° from c, with a harmonic mean of 1.23. Their density-of-states mass, with all bands and valleys, is 3.13 mₑ. At the edge's own wavevector, the next band of its spin lies 0.10 eV lower. Among the states within 0.1 eV of the edge, that vertical distance falls to zero.", "The gap of these bands, 0.70 eV, is well under HSE06's, 1.44, but HSE06 can overstate the gaps of such compounds, so either may be the nearer.", "The magnetic cell is twice as large as the crystal's primitive cell. That folds the bands, so the next band can be the same one, brought from another wavevector.", "The remaining notes are on the crystal's structure and ground state.", "Without a U, the gap in r²SCAN of a compound with moments on an open d shell can be several times too narrow."]}, "run_times": {"this_property": ["r²SCAN single point with band energies, 6 runs (24 atoms, 80 k-points, spin-polarised): from 21 s (bands at 1 k-point) to 2.1 min (bands at 320 k-points) on 16 vCPUs (AMD EPYC), summing to 7.8 min.", "BoltzTraP2, band interpolation and Boltzmann transport (24 atoms, 16 bands, 427 irreducible k-points): 7 s on 4 vCPUs (AMD EPYC).", "Together these used 2.1 vCPU-hours."]}}